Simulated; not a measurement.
{"formula": "Ni2GaSbO6", "space_group": "R3", "property": "surface energy and band edges", "of": {"face": "(1 0 -1 4)", "terminations": ["half a plane of O, with 2 O at 0.75 Å and 2 Ni at 1.08 Å beneath it as cut", "half a plane of O, with 2 O at 0.88 Å and GaSb at 1.14 Å beneath it as cut"]}, "method": {"name": "r²SCAN+U (U = 2.4 eV on Ni) on a slab", "program": "dft"}, "notes": ["The cut leaves half of one plane on each side, and a face that ends in a whole plane can have very different values.", "The cut breaks 10.5 Ni–O (2.03 to 2.12 Å), 7.9 Ga–O (1.93 to 2.10 Å) and 2.6 Sb–O (2.04 Å) bonds per nm², for the two new faces together.", "The slab's two sides differ, so its energy and stress are their means, and any pair of numbers is in the order of the terminations.", "With a U, the d or f electrons at a face may have several states, and no other was sought.", "The slab is bare and stoichiometric. A learned potential (PET-OMat) chose its cut.", "The values leave out spin–orbit coupling.", "The remaining notes are on the crystal's structure and ground state.", "In our tests on oxides of divalent Mn or Ni, the gap in r²SCAN with a U was mostly too narrow, by up to 1.8 eV.", "r²SCAN+U can choose the wrong magnetic order, or give one to a crystal that really has none."], "caution": "Some of these results are doubtful; see the notes after them.", "values": {"mean_surface_energy_J_per_m2": null, "ionisation_energy_eV": null, "electron_affinity_eV": null}, "structure": {"cell": {"a": 5.109, "c": 13.673}, "sites": [["Ni", "3a", 0, 0, 0], ["Ni", "3a", 0, 0, 0.4968], ["Ga", "3a", 0, 0, 0.2068], ["Sb", "3a", 0, 0, 0.7008], ["O", "9b", 0.0399, 0.6829, 0.2695], ["O", "9b", 0.0403, 0.3559, 0.7695]], "relaxed_in": "r²SCAN+U (U = 2.4 eV on Ni)", "starting_structure": "a calculated one from the Alexandria database", "slab": {"atoms": 60, "thickness_A": 16.2, "surface_cell": {"a": 5.11, "b": 7.46, "gamma": 90.0}}}, "ground_state": {"method": "r²SCAN+U", "program": "dft", "energy_above_hull_meV_per_atom": 34, "magnetic_order": "ferrimagnetic"}, "notes_on_the_results": {"notes": ["As cut, the slab has an electric field inside, from a polar cut or from charge that passes between its sides, and it wasn't relaxed. Another termination of this face needn't have one. Such a field tilts a slab's levels, and makes its energy depend on its thickness. So its figures are unreliable, and none is given as a value.", "The remaining notes are on the crystal's structure and ground state.", "Its opposed Ni moments are equal, as in an antiferromagnet, and it counts as ferrimagnetic only because no symmetry relates their sites."], "on_the_method": {"known_error": "None applies, since it gives no value."}}, "run_times": {"this_property": ["The learned potential PET-OMat, first guess at the structure, which DFT may not use (10 atoms): 12 s on 4 vCPUs (Intel Xeon).", "The learned potential PET-OMat, screening and relaxations of candidate slabs, 6 runs (at most 96 atoms): from 50 s (1 face) to 3.0 min (14 faces) on 16 vCPUs, summing to 9.5 min.", "r²SCAN+U single point, 22 runs (spin-polarised): from 14 s (10 atoms, 336 k-points) to 12 min (90 atoms, 55 k-points, cell with vacuum) on 16 vCPUs, summing to 71 min.", "r²SCAN+U single point, 6 runs (10 atoms, spin-polarised): from 20 s (108 k-points) to 40 s (132 k-points) on 4 vCPUs (Intel Xeon), summing to 3.0 min.", "r²SCAN+U relaxation in a fixed cell, 2 runs (spin-polarised, cell with vacuum, 5 steps): 1.8 min (60 atoms, 15 k-points) and 1.9 min (40 atoms, 9 k-points) on 16 vCPUs.", "r²SCAN+U single point with band energies (60 atoms, 24 k-points, bands at 29 k-points, spin-polarised, cell with vacuum): 3.2 min on 16 vCPUs (AMD EPYC).", "r²SCAN+U single point with band energies (10 atoms, 4×4×4 k-mesh, bands at 1 k-point, spin-polarised): 12 s on 4 vCPUs (Intel Xeon).", "HSE06 single point with band energies (10 atoms, 4×4×4 k-mesh, bands at 1 k-point, spin-polarised): 34 s on 16 vCPUs (AMD EPYC).", "HSE06 single point (40 atoms, 9 k-points, spin-polarised, cell with vacuum): 3.9 min on 16 vCPUs (AMD EPYC).", "Together these used 25 vCPU-hours.", "These runs were for 7 cuts of its faces together."]}}